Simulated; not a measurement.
{"series": "Guests making the same hops into vacancies of amorphous Ni₅₅W₄₅, in which only the guest changes", "guest": "Si", "host": "amorphous Ni₅₅W₄₅", "what": "One Si atom on a site of Ni or W, hopping into a vacancy of that site's element beside it. A real glass needn't diffuse by vacancies, which can close up, above all when it's warm.", "method": "Plane-wave PAW DFT in our DFT code, in neutral cells at the host's own lattice, with a Gaussian smearing of 0.1 eV and no vibrational terms. r²SCAN relaxed the atoms to about 0.025 eV/Å, and ran climbing-image elastic bands to 0.06, at the one k-point (¼, ¼, ¼) and without the program's default test that a top has only one unstable direction. Its energies are single points with a search for lower electronic states, on a shifted 2×2×2 mesh, with a smooth cutoff centred on 510 eV, and are extrapolated to no smearing. PBEsol and RPBE have the same structures, scaled to the host's volume in that functional, with no relaxation or search of their own, so a very low barrier can come out negative. They start from r²SCAN's state, or for a foreign guest from V to Ni afresh, with a moment on it.", "search": "The learned potential PET-MAD-S 1.6 tried 24 random vacancies, each with up to three of its nearest like atoms. 18 stayed open at both ends of a hop with a barrier, and each took its easiest such hop. r²SCAN ran 12 of them for the host's own atom, and these are among those that it confirmed. So they aren't a fair sample of all its sites, and probably favour that atom over a guest. A guest starts from that atom's band. The potential also relaxed three bowed paths for it, and r²SCAN ran the lowest that went another way, if that was about as low. Other neighbours' hops, and the vacancy's way back round the guest, weren't tried.", "definitions": "The substitution energy is that of exchanging a host atom for the guest, with both elements as reservoirs. It and the binding count from any lower state to which the host relaxed once its atom was put back (host_settled_by_eV). A vacancy's formation energy is against its own element too. The binding is positive where the guest makes the vacancy cheaper to form. The barrier is the path's top over its start. The activation over the host's own atom is the guest's barrier, less that atom's on the same hop and less the binding. An element's reference is its crystal, relaxed in each functional: diamond-type Si; face-centred cubic Ni (μB an atom: 0.7 in r²SCAN, 0.6 in PBEsol, 0.7 in RPBE); body-centred cubic W. A rate is (kT/h) exp(−barrier/kT), with that prefactor assumed, for a guest that is already at the start. It ignores the hop back, and so is no rate of diffusion. Neighbours lie within 0.45 Å of the sum of the two covalent radii. Charges and volumes are Bader's, and are null where the program warned of unstable basins at or beside the guest, and for Be, whose charges proved erratic. Moments are Hirshfeld's, and in a host that is otherwise no magnet a small one on the cell alone may be an artefact. atoms_near lists those within 3.6 Å of the guest, by their x, y and z from it in Å. band is at the one k-point, and gives each image's distance of the guest from its start in Å, and its energy in eV. Of the other bands, an unfinished one was usually stopped as too high, so its top is no saddle, and one to no well ends under 0.05 eV below its top. band's_warnings are the program's own codes. estimated_change_at_a_relaxed_volume_eV comes from the pressures and the bulk modulus, and isn't included in any value.", "lab_check": "This missed its check. In 14 cases in glasses of metals alone, changes between guests in the main method's mean activation over the host's own atom were set against those in measured activation energies of diffusion (Hahn et al., 1987; Dörner and Mehrer, 1991; Sharma et al., 1994; Faupel et al., 2003). They were off by a mean of 0.28 eV, or 99% of their measured size, and 3 of the 6 over 0.3 eV had the right sign. No barrier, binding, substitution energy or vacancy's energy was checked by itself.", "known_errors": "Sites differ, and one guest's barriers in one host scatter by a median 60% of their mean. A missed path leaves a barrier too high. Twice as many bowed paths from another seed moved 48 barriers by a mean of 0.000 eV (0.0% of their mean size). Going from the one k-point to the mesh moved 1309 barriers of voids and vacancies by a mean of 0.05 eV (5% of their mean size), and a 3×3×3 mesh then moved 16 voids' barriers by a mean of 0.02 eV (1% of their mean size). VASP's r²SCAN, on the same structures, differed from 23 barriers by a mean of 0.005 eV (0.5% of their mean size). The test of a top's order left 13 voids' barriers unchanged, 12 of them in metallic glasses. Three more, in trial cells of nitrides, gave no comparison, as the repeat found a lower start. No larger cell was tried.", "the_host": {"cells": "3 periodic cells with no surface, chosen from four or five for a low energy and no strong Bragg peak, though so small a cell can be partly ordered or demixed. Learned potentials quenched them from the melt (NEP89, under 1 GPa, at about 2 and 30 K/ps; PET-MAD-S 1.6 at about 60 K/ps). The learned PET-MAD-S 1.6 annealed each briefly and kept whichever of 520 or more local disturbances, swaps of unlike atoms among them, lowered it, and r²SCAN relaxed it to about zero stress. Such a glass can still settle further, and a deposited film can be more porous, less pure or crystalline.", "atoms_in_a_cell": {"Ni": 55, "W": 45}, "in_r²SCAN_without_spin": {"density_g_cm3": 14.75, "one_cell's_rough_bulk_modulus_GPa": 280, "states_at_the_Fermi_level_per_eV_and_atom": 0.85, "mean_Bader_charges_e": {"Ni": -0.38, "W": 0.46}}}, "over_the_hops": {"on_Ni_sites": {"substitution_energy_eV": {"count": 3, "mean": {"r²SCAN": -1.17, "PBEsol": -1.2, "RPBE": -1.0}, "r²SCAN's_range": [-1.31, -0.96], "r²SCAN's_standard_error": 0.11, "methods'_agreement_beyond_0.05_eV": {"on_each_member's_sign": {"agree": 3, "disagree": 0}, "on_each_pair's_order": {"agree": 2, "disagree": 0, "too_close_to_tell": 1}}}, "binding_to_the_vacancy_eV": {"count": 2, "mean": {"r²SCAN": 0.08, "PBEsol": 0.06, "RPBE": 0.09}, "r²SCAN's_range": [0.04, 0.11], "r²SCAN's_standard_error": 0.03, "methods'_agreement_beyond_0.05_eV": {"on_each_member's_sign": {"agree": 1, "disagree": 0, "too_close_to_tell": 1}, "on_each_pair's_order": {"agree": 0, "disagree": 0, "too_close_to_tell": 1}}}, "barrier_eV": {"count": 2, "mean": {"r²SCAN": 1.21, "PBEsol": 1.13, "RPBE": 1.08}, "r²SCAN's_range": [0.78, 1.65], "r²SCAN's_standard_error": 0.43, "methods'_agreement_beyond_0.05_eV": {"on_each_member's_sign": {"agree": 2, "disagree": 0}, "on_each_pair's_order": {"agree": 1, "disagree": 0}}}, "activation_over_the_host's_own_atom_eV": {"count": 2, "mean": {"r²SCAN": 0.05, "PBEsol": -0.02, "RPBE": -0.01}, "r²SCAN's_range": [-0.26, 0.37], "r²SCAN's_standard_error": 0.32, "methods'_agreement_beyond_0.05_eV": {"on_each_member's_sign": {"agree": 2, "disagree": 0}, "on_each_pair's_order": {"agree": 1, "disagree": 0}}}}, "on_W_sites": {"substitution_energy_eV": {"count": 1, "mean": {"r²SCAN": -0.79, "PBEsol": -0.95, "RPBE": -0.72}, "methods'_agreement_beyond_0.05_eV": {"on_each_member's_sign": {"agree": 1, "disagree": 0}}}, "binding_to_the_vacancy_eV": null, "barrier_eV": null, "activation_over_the_host's_own_atom_eV": null}}, "hops": [{"hop": 1, "cell": 2, "between_sites_of": "Ni", "barrier_eV": {"r²SCAN": 0.78, "PBEsol": 0.63, "RPBE": 0.67}, "end_over_start_eV": {"r²SCAN": 0.47, "PBEsol": 0.34, "RPBE": 0.34}, "substitution_energy_eV": {"r²SCAN": -1.31, "PBEsol": -1.31, "RPBE": -1.14}, "binding_to_the_vacancy_eV": {"r²SCAN": 0.11, "PBEsol": 0.11, "RPBE": 0.11}, "activation_over_the_host's_own_atom_eV": {"r²SCAN": 0.37, "PBEsol": 0.28, "RPBE": 0.33}, "barrier_of_the_host's_own_atom_eV": {"r²SCAN": 0.3, "PBEsol": 0.24, "RPBE": 0.23}, "vacancy's_formation_energy_with_no_guest_eV": {"r²SCAN": 2.0, "PBEsol": 2.16, "RPBE": 1.98}, "log10_of_the_hop's_rate_per_s": {"100 °C": {"r²SCAN": 2.3, "PBEsol": 4.4, "RPBE": 3.9, "spread": 2.1}, "400 °C": {"r²SCAN": 7.3, "PBEsol": 8.4, "RPBE": 8.1, "spread": 1.1}}, "in_r²SCAN": {"with_no_vacancy": {"distance_from_the_site_Å": 0.1, "neighbours": {"Ni": {"count": 4, "shortest_Å": 2.26, "mean_Å": 2.35}, "W": {"count": 6, "shortest_Å": 2.53, "mean_Å": 2.67}}, "charge_e": -0.1, "volume_Å³": 12.0, "moment_μB": 0.0}, "at_the_start": {"neighbours": {"Ni": {"count": 3, "shortest_Å": 2.25, "mean_Å": 2.32}, "W": {"count": 7, "shortest_Å": 2.54, "mean_Å": 2.74}}, "charge_e": -0.13, "volume_Å³": 13.1, "moment_μB": 0.0, "atoms_near": "Ni -2.16 -0.58 0.17; Ni 1.58 -1.00 -1.40; Ni 1.01 -2.06 0.61; W 2.06 0.23 1.47; W 0.66 2.41 0.59; W -1.55 1.61 -1.28; W -0.89 -1.54 -1.92; W 0.78 1.22 -2.48; W -1.76 1.49 1.71; Ni 2.71 1.18 -0.75; W -1.21 -2.88 0.54; Ni 0.42 1.28 3.07"}, "at_the_top": {"neighbours": {"Ni": {"count": 3, "shortest_Å": 2.23, "mean_Å": 2.3}, "W": {"count": 6, "shortest_Å": 2.59, "mean_Å": 2.84}}, "charge_e": 0.09, "volume_Å³": 13.7, "moment_μB": 0.0, "atoms_near": "Ni -1.84 -0.09 -1.25; Ni 1.34 -1.64 -0.95; Ni 0.72 1.58 1.59; W 2.49 0.71 -0.02; W -1.57 2.08 0.38; W -0.95 -2.48 -0.90; W 0.17 -0.84 2.86; W -2.84 -0.19 0.98; W 0.95 2.75 -0.88; Ni 1.69 -0.10 -2.62; Ni -1.39 1.13 2.69; W 2.57 -1.57 1.18; Ni -1.70 -2.31 1.78; W -0.59 -1.01 -3.28; W -1.09 1.97 -2.67"}, "moving_most_across_the_top": "the guest", "at_the_end": {"neighbours": {"Ni": {"count": 5, "shortest_Å": 2.37, "mean_Å": 2.48}, "W": {"count": 7, "shortest_Å": 2.57, "mean_Å": 2.85}}, "charge_e": 0.03, "volume_Å³": 13.3, "moment_μB": 0.0}, "jump_Å": 2.29, "neighbours_left_behind": 5, "other_atoms_that_moved_over_1_Å": [], "band": [[0.0, 0.0], [0.2, 0.08], [0.5, 0.28], [0.9, 0.55], [1.5, 0.78], [1.9, 0.68], [2.2, 0.53], [2.3, 0.48]], "moved_with_spin": false, "rise_in_the_cell's_pressure_from_start_to_top_GPa": -0.21, "estimated_change_at_a_relaxed_volume_eV": {"barrier": 0.0}}}, {"hop": 2, "cell": 2, "between_sites_of": "W", "no_barrier": "Beside this guest, a host atom (Ni) moved into the vacancy, so the guest doesn't make this hop.", "no_binding": "The vacancy didn't stay open beside this guest.", "substitution_energy_eV": {"r²SCAN": -0.79, "PBEsol": -0.95, "RPBE": -0.72}, "barrier_of_the_host's_own_atom_eV": {"r²SCAN": 0.96, "PBEsol": 0.93, "RPBE": 0.91}, "vacancy's_formation_energy_with_no_guest_eV": {"r²SCAN": 1.84, "PBEsol": 1.93, "RPBE": 1.64}, "in_r²SCAN": {"with_no_vacancy": {"distance_from_the_site_Å": 0.4, "neighbours": {"Ni": {"count": 3, "shortest_Å": 2.31, "mean_Å": 2.35}, "W": {"count": 8, "shortest_Å": 2.61, "mean_Å": 2.78}}, "charge_e": -0.06, "volume_Å³": 12.8, "moment_μB": 0.0}, "at_the_start": {"neighbours": {"Ni": {"count": 4, "shortest_Å": 2.3, "mean_Å": 2.41}, "W": {"count": 6, "shortest_Å": 2.63, "mean_Å": 2.76}}, "charge_e": -0.03, "volume_Å³": 13.1, "moment_μB": 0.0, "atoms_near": "Ni -1.56 -1.63 -0.46; Ni 0.59 1.40 -1.85; Ni -1.18 2.13 -0.10; Ni 1.66 -0.91 1.63; W 0.18 1.45 2.18; W 2.35 1.24 -0.01; W -2.21 0.26 1.54; W 0.25 -1.44 -2.35; W -0.58 -1.70 2.17; W 0.61 -2.92 -0.02; W -3.03 0.36 -0.93; W 2.79 -1.68 -0.54; Ni 2.45 -0.07 -2.30; Ni -1.59 1.22 -2.89"}}}, {"hop": 3, "cell": 3, "between_sites_of": "Ni", "barrier_eV": {"r²SCAN": 1.65, "PBEsol": 1.63, "RPBE": 1.49}, "end_over_start_eV": {"r²SCAN": 1.39, "PBEsol": 1.5, "RPBE": 1.33}, "substitution_energy_eV": {"r²SCAN": -0.96, "PBEsol": -1.01, "RPBE": -0.77}, "binding_to_the_vacancy_eV": {"r²SCAN": 0.04, "PBEsol": 0.02, "RPBE": 0.07}, "activation_over_the_host's_own_atom_eV": {"r²SCAN": -0.26, "PBEsol": -0.31, "RPBE": -0.34}, "barrier_of_the_host's_own_atom_eV": {"r²SCAN": 1.86, "PBEsol": 1.93, "RPBE": 1.76}, "vacancy's_formation_energy_with_no_guest_eV": {"r²SCAN": 0.44, "PBEsol": 0.55, "RPBE": 0.38}, "log10_of_the_hop's_rate_per_s": {"100 °C": {"r²SCAN": -9.3, "PBEsol": -9.2, "RPBE": -7.2, "spread": 2.1}, "400 °C": {"r²SCAN": 0.8, "PBEsol": 0.9, "RPBE": 2.0, "spread": 1.2}}, "in_r²SCAN": {"with_no_vacancy": {"distance_from_the_site_Å": 0.2, "neighbours": {"Ni": {"count": 5, "shortest_Å": 2.33, "mean_Å": 2.42}, "W": {"count": 6, "shortest_Å": 2.68, "mean_Å": 2.81}}, "charge_e": 0.02, "volume_Å³": 12.8, "moment_μB": 0.0}, "at_the_start": {"neighbours": {"Ni": {"count": 4, "shortest_Å": 2.33, "mean_Å": 2.42}, "W": {"count": 7, "shortest_Å": 2.53, "mean_Å": 2.75}}, "charge_e": -0.14, "volume_Å³": 13.0, "moment_μB": 0.0, "atoms_near": "Ni -1.81 0.95 -1.12; Ni 1.21 -1.47 -1.42; Ni 0.30 0.69 -2.35; Ni 2.32 0.52 -0.81; W 1.64 1.06 1.61; W -2.24 -1.31 0.40; W 0.67 -2.45 0.81; W 0.73 2.55 -0.93; W -1.21 -1.63 -1.99; W -0.32 -0.96 2.68; W -2.23 1.00 1.52; Ni -0.57 2.97 1.07; Ni -0.42 1.56 3.04"}, "at_the_top": {"neighbours": {"Ni": {"count": 3, "shortest_Å": 2.23, "mean_Å": 2.36}, "W": {"count": 3, "shortest_Å": 2.42, "mean_Å": 2.47}}, "charge_e": 0.06, "volume_Å³": 13.7, "moment_μB": 0.0, "atoms_near": "Ni 1.23 0.98 -1.58; Ni -0.01 -1.04 -2.18; W 0.63 2.11 1.00; W -0.51 -2.37 -0.09; Ni 2.04 -1.31 -0.22; W -1.54 -0.73 1.91; Ni 0.50 0.44 2.86; Ni -1.51 1.85 2.13; W 1.51 -1.90 2.21; W -3.12 -0.97 -0.55; Ni 2.66 0.35 1.95; Ni -0.72 1.12 -3.18; W 3.40 0.84 -0.32; W -3.23 1.30 0.58; W -0.29 3.03 -1.83"}, "moving_most_across_the_top": "the guest", "at_the_end": {"neighbours": {"Ni": {"count": 4, "shortest_Å": 2.25, "mean_Å": 2.39}, "W": {"count": 5, "shortest_Å": 2.4, "mean_Å": 2.63}}, "charge_e": -0.05, "volume_Å³": 13.1, "moment_μB": 0.0}, "jump_Å": 2.29, "neighbours_left_behind": 7, "other_atoms_that_moved_over_1_Å": [], "band": [[0.0, 0.0], [0.0, 0.1], [0.1, 0.2], [0.4, 0.62], [0.8, 1.28], [1.4, 1.71], [1.8, 1.59], [2.3, 1.43]], "moved_with_spin": false, "rise_in_the_cell's_pressure_from_start_to_top_GPa": 1.01, "estimated_change_at_a_relaxed_volume_eV": {"barrier": 0.03}}}, {"hop": 4, "cell": 3, "between_sites_of": "Ni", "no_barrier": "The guest hardly rests at its start, as its path rises by under 0.05 eV, on the band or in the single points.", "no_binding": "The pair falls from its start with hardly any barrier, so that is no resting place.", "substitution_energy_eV": {"r²SCAN": -1.24, "PBEsol": -1.29, "RPBE": -1.09}, "barrier_of_the_host's_own_atom_eV": {"r²SCAN": 0.22, "PBEsol": 0.19, "RPBE": 0.18}, "vacancy's_formation_energy_with_no_guest_eV": {"r²SCAN": 1.72, "PBEsol": 1.87, "RPBE": 1.65}, "host_settled_by_eV": {"r²SCAN": 0.02}, "in_r²SCAN": {"with_no_vacancy": {"distance_from_the_site_Å": 0.2, "neighbours": {"Ni": {"count": 5, "shortest_Å": 2.22, "mean_Å": 2.37}, "W": {"count": 4, "shortest_Å": 2.5, "mean_Å": 2.55}}, "charge_e": -0.03, "volume_Å³": 11.6, "moment_μB": 0.0}, "at_the_start": {"neighbours": {"Ni": {"count": 5, "shortest_Å": 2.27, "mean_Å": 2.42}, "W": {"count": 4, "shortest_Å": 2.47, "mean_Å": 2.58}}, "charge_e": 0.04, "volume_Å³": 12.4, "moment_μB": 0.0, "atoms_near": "Ni 0.55 2.18 0.29; Ni 1.14 -1.39 -1.40; Ni -1.80 1.48 -0.27; W -0.15 0.87 -2.30; W 0.48 0.31 2.42; W -0.57 -2.33 0.70; Ni 1.70 -1.66 0.92; Ni -2.05 -0.10 1.70; W -1.45 -1.40 -2.05; Ni -2.81 -1.28 -0.13"}}}], "run_times": ["r²SCAN relaxations and elastic bands in our DFT code, for a hop into a vacancy, 4 runs (99 atoms): 25 to 39 s each on one H200.", "searches for lower electronic states, and single points in r²SCAN, PBEsol and RPBE, in our DFT code, 6 runs (99 to 100 atoms): 46 to 142 s each on one H200.", "a search for paths on the learned potential PET-MAD-S 1.6, 4 runs (99 atoms): 582 to 742 s each on 4 vCPUs (AMD EPYC).", "r²SCAN relaxations and elastic bands in our DFT code, for a hop into a vacancy, 4 runs (99 atoms): 23 to 30 s each on one H100.", "searches for lower electronic states, and single points in r²SCAN, PBEsol and RPBE, in our DFT code, 10 runs (99 to 100 atoms): 39 to 125 s each on one H100.", "r²SCAN relaxations in our DFT code, of a guest on the host's site, 4 runs (100 atoms): 152 to 441 s each on 8 vCPUs (AMD EPYC 9755, Intel Xeon).", "r²SCAN relaxation of an element's crystal in our DFT code, 3 runs (1 to 2 atoms): 6 to 9 s each on 8 vCPUs (AMD EPYC).", "PBEsol relaxation of an element's crystal in our DFT code, 3 runs (1 to 2 atoms): 5 to 7 s each on 8 vCPUs (AMD EPYC).", "RPBE relaxation of an element's crystal in our DFT code, 3 runs (1 to 2 atoms): 6 to 8 s each on 8 vCPUs (AMD EPYC)."]}